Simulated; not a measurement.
{"formula": "CoGaIO6", "space_group": "P-31c", "property": "magnetic ground state among collinear orders", "method": {"name": "r²SCAN", "program": "dft", "known_error": "On insulators without a U in our tests, it told rightly whether a magnet has a net moment or is an antiferromagnet in 124 of 135, missed measured ordered moments by 0.4 μB on average, and gave an order to 9 of 22 that really have none. Its competing phases and elements may have used any of our builds. Put on one zero, their energies agreed within 0.13 meV per atom in nine of ten, but about one magnetic run in fifty ended in another state."}, "notes": ["The moments are spins alone, and a site's is that within a sphere whose radius is about 0.4 of its atom's shortest bond.", "The values with spin–orbit coupling rest on a further run, with no atom moved and the spins started along c. All the others leave it out."], "caution": "Some of these results are doubtful; see the notes after them.", "values": {"magnetic_order": "antiferromagnetic", "kind_of_order_is_decided_in_this_method": true, "net_moment_μB_per_formula_unit": 0.0, "site_moments_μB": {"Co": [2.62, -2.62]}, "with_spin_orbit": {"sizes_of_spin_moments_μB": {"Co": 2.62}}, "without_it_on_the_same_k_points": {"sizes_of_spin_moments_μB": {"Co": 2.62}}, "list_of_orders": [{"order": "the ground state's order (spins opposed in all of the Co–Co pairs at 4.45 Å and none at 5.02 Å)", "energy_meV_per_magnetic_atom": -12.6}, {"order": "spins opposed in none of the Co–Co pairs at 4.45 Å and 2/3 at 5.02 Å", "energy_meV_per_magnetic_atom": -8.8}, {"order": "spins opposed in half of the Co–Co pairs at 4.45 Å and none at 5.02 Å", "energy_meV_per_magnetic_atom": -6.4}, {"order": "spins opposed in half of the Co–Co pairs at 4.45 Å and 2/3 at 5.02 Å", "energy_meV_per_magnetic_atom": -6.3}, {"order": "parallel spins", "energy_meV_per_magnetic_atom": 0}]}, "structure": {"cell": {"a": 5.022, "c": 8.902}, "sites": [["Co", "2b", 0, 0, 0], ["Ga", "2c", "1/3", "2/3", 0.25], ["I", "2d", "2/3", "1/3", 0.25], ["O", "12i", 0.0127, 0.3596, 0.6328]], "relaxed_in": "r²SCAN", "starting_structure": "a calculated one from the Alexandria database"}, "ground_state": {"method": "r²SCAN", "program": "dft", "energy_above_hull_meV_per_atom": 86}, "notes_on_the_results": {"notes": ["By their coarse meshes of k-points, the list's energies can be several meV off.", "Spins are opposed in all of the Co–Co pairs at 4.45 Å and in none at 5.02 Å. The spins form alternating (001) layers, 4.5 Å apart.", "This is the lowest state found from eight collinear starts. The list's distances and energies, per Co, are from rougher runs with fewer k-points, on the structure relaxed from parallel spins. With the full k-points, and relaxed only where that promised a gain, this state lies 12.6 meV per Co below parallel spins. Relaxing this order promised next to no gain, so its structure is the one to which the parallel start relaxed. The list leaves out further states, from −3.8 up.", "Without a U, the gap in r²SCAN of a compound with moments on an open d shell can be several times too narrow."]}}